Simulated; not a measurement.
{"formula": "Li2AlH5", "space_group": "Cmcm", "property": "refractive index and optical absorption", "method": {"name": "r²SCAN by independent particles, moved to HSE06's gap, without excitons, local fields, phonons or spin–orbit coupling", "program": "dft", "known_error": "In our tests on 54 crystals with direct gaps over 1.2 eV, it missed the refractive index measured below the gap by 3% on average, while Abbe numbers were about a quarter too high, and absorption near the edge was often only half the measured."}, "notes": ["Coordinates of k are in the reciprocal axes of the conventional cell.", "The remaining notes are on the crystal's structure and ground state.", "The gap in r²SCAN is typically 20 to 30% too narrow, by our tests."], "values": {"refractive_index_at_long_wavelengths": 1.78, "electronic_permittivity": 3.17, "refractive_index_at_589_nm": 1.82, "refractive_index_at_589_nm_by_polarisation": {"along a": 1.82, "along b": 1.8, "along c": 1.85}, "birefringence_at_long_wavelengths": 0.046, "birefringence_at_589_nm": 0.053, "abbe_number": 26, "onset_of_direct_absorption_at_1_per_μm_eV": 4.78, "onset_above_band_gap_eV": 0.72, "onset_of_direct_absorption_at_10_per_μm_eV": 5.71, "direct_absorption_at_589_nm_per_μm": 0, "efficiency_of_an_ideal_solar_cell_0.5_μm_thick_by_direct_absorption_percent": 0.0}, "structure": {"cell": {"a": 3.479, "b": 9.494, "c": 9.107}, "sites": [["Li", "8f", 0, 0.1362, 0.0622], ["Al", "4c", 0, 0.8271, 0.25], ["H", "4c", 0, 0.3048, 0.25], ["H", "8f", 0, 0.0503, 0.6181], ["H", "8f", 0, 0.2993, 0.6086]], "relaxed_in": "r²SCAN", "starting_structure": "a calculated one, made by putting other elements into a structure from the Materials Project or the Crystallography Open Database and relaxing it with the learned potential PET-OMat"}, "ground_state": {"method": "r²SCAN", "program": "dft", "energy_above_hull_meV_per_atom": 20, "magnetic_order": "none"}, "notes_on_the_results": {"notes": ["Every transition is moved up by 0.55 eV, which makes the least direct gap 4.22 eV, as in HSE06. The band gap in HSE06 is 4.06 eV, and without phonons nothing is absorbed between the two.", "The transition across r²SCAN's least direct gap, at a point near k = (0.33, 0, 0), is weak: its Kane energy 2|p|²/m is 0.03 eV, as a mean over polarisations (0.00 along a, 0.00 along b and 0.09 along c). The first transition at that point whose mean Kane energy is 1 eV or more lies 1.98 eV higher.", "Direct absorption that is under 1 per μm, but can still matter in a thick piece, begins at the least direct gap of 4.22 eV.", "Some polarisation reaches 1 per μm at 4.44 eV, and at 5.40 eV all of them do, a spread of 0.96 eV. By axis, it is first reached at 5.40 eV along a, 5.17 eV along b and 4.44 eV along c.", "Up to 11 eV, the mean ε₂, smoothed by 0.1 eV, has a peak of 7.0 at 7.4 eV.", "The onsets share the error of HSE06's gap. In our tests on crystals other than halides to which it gave 4 to 6 eV, HSE06 missed 14 measured band gaps by 0.4 eV on average, nearly always too narrow, and 28 edges of absorption by as much, either way."]}, "run_times": {"this_property": ["HSE06 single point with band energies (16 atoms, 48 k-points, bands at 2 k-points): 6 s on 16 vCPUs (Intel Xeon).", "r²SCAN single point with independent-particle optics (16 atoms, 108 k-points, 53 bands, k·p interpolation between the k-points): 29 s on 4 vCPUs (Intel Xeon).", "r²SCAN single point with independent-particle optics (16 atoms, 108 k-points, 1 k-point for the optics, 25 empty bands): 8 s on 4 vCPUs (Intel Xeon).", "Together these used 4.1 vCPU-minutes."]}}